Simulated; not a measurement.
{"formula": "CsO2", "space_group": "I4/mmm", "property": "relaxed structure and ground state", "method": {"name": "r²SCAN", "program": "ABINIT 10.8.3", "in_general": "The crystal is relaxed with density functional theory in ABINIT, a plane-wave PAW code, using r²SCAN, a meta-GGA functional, with spin. DFT starts from a learned potential's guess (PET-MAD or PET-OMat) where that lies near the starting structure, and from the starting structure too where the guess goes far. A few collinear magnetic orders are tried wherever a moment survives, and the relaxation keeps the starting symmetry unless such an order lowers it. All this is at 0 K, for perfectly ordered crystals, without zero-point energy, spin–orbit coupling, a Hubbard U or long-range dispersion forces. ABINIT's PAW files are the JTH set, which was made with PBE.", "caveats": ["The ground state's runs didn't search the filling of the open d or f shell, so a state of lower energy, perhaps with a gap, may have been missed.", "With this program's PAW files, the formation energies of some oxides, nitrides and fluorides lay 0.04 to 0.07 eV per atom from another program's in tests."]}, "structure": {"cell": {"a": 4.407, "c": 7.387}, "sites": [["Cs", "2a", 0, 0, 0], ["O", "4e", 0, 0, 0.41]], "relaxed_in": "r²SCAN", "starting_structure": "a calculated one from the Materials Project", "before_relaxation": {"space_group": "I4/mmm", "cell": {"a": 4.366, "c": 7.254}, "sites": [["Cs", "2a", 0, 0, 0], ["O", "4e", 0, 0, 0.4077]]}}, "values": {"volume_Å3_per_atom": 23.92, "density_g_per_cm3": 3.82, "formation_energy_eV_per_atom": -0.942, "band_gap_eV": 0.0, "magnetic_order": "ferrimagnetic", "net_spin_moment_μB_per_formula_unit": 0.03, "largest_atomic_spin_moment_μB": 0.32}, "notes_on_the_results": {"notes": ["Relaxed CsO₂: space group I4/mmm, 3 atoms in the primitive cell, 23.92 Å³ per atom, 3.82 g/cm³", "Neighbours: Cs has 10 O (2 at 3.03 and 8 at 3.19 Å). O has 1 O at 1.33 Å and 5 Cs (1 at 3.03 and 4 at 3.19 Å).", "Formation energy: −0.942 eV per atom, from bcc Cs (space group Im-3m) and O₂ molecules.", "Magnetism: ferrimagnetic, with a net moment of 0.03 μB per formula unit (μ₀M = 0.005 T). Spins are parallel out to 1.33 Å, and opposed in half of the O–O pairs at 3.91 Å and in all at 4.41 Å. The moments within atomic spheres, whose radii are about 0.4 of each atom's shortest bond and so grow with it, are O ±0.32 μB.", "This is the lowest state found from five collinear starts (one more did not converge). On the structure relaxed from parallel spins, rougher runs with fewer k-points give the states these energies in meV per O, by the share of O–O pairs that are opposed: this order (half at 3.86 Å, all at 4.38 Å and none at 5.95 Å), −19.8; parallel, 0; half at 3.86 Å, half at 4.38 Å and all at 5.95 Å, +19.4; half at 3.86 Å, all at 4.38 Å and all at 5.95 Å, +31. With each relaxed and with the full k-points, this state lies 28 meV per O below parallel spins. The list leaves out the state without moments, which lies at +169.", "Band gap (r²SCAN): none, as the valence and conduction bands overlap, by at least 0.07 eV. The density of states at the Fermi level, averaged over about 0.1 eV, is 0.23 per eV per atom. Its spin polarisation is 28%, in favour of the minority spin. It is on the verge of being a half-metal, and isn't counted as one: the minority spin has a gap of 0.51 eV, with the Fermi level within 0.05 eV of its lower edge. But its O₂ or O₃ groups have unpaired electrons, which r²SCAN spreads into a band. The superoxides of K, Rb and Cs are really insulators (Kováčik et al., 2012, arXiv:1206.1423), and this crystal may well be one too."]}, "run_times": {"this_calculation": ["ABINIT, r²SCAN single point, 9 runs: from 31 s (3 atoms, 200 k-points, light settings) to 9.8 min (6 atoms, 108 k-points, spin-polarised, light settings) on 16 vCPUs, summing to 36 min.", "The learned potential PET-OMat, finite-difference Hessian to precondition DFT's relaxation, 5 runs: from 11 s (3 atoms) to 13 s (6 atoms) on 4 vCPUs (AMD EPYC), summing to 59 s.", "ABINIT, r²SCAN relaxation, 5 runs (spin-polarised): from 3.7 min (3 atoms, 7×7×7 k-mesh, 3 steps) to 89 min (6 atoms, 320 k-points, 5 steps) on 16 vCPUs, summing to 2.8 h.", "ABINIT, r²SCAN single point, with its SCF unconverged, 4 runs (6 atoms, spin-polarised, light settings): from 35 min (100 k-points) to 63 min (108 k-points) on 16 vCPUs (AMD EPYC), summing to 3.1 h.", "ABINIT, check of an input that wasn't run, unfinished, 2 runs: 2 s each on 16 vCPUs (AMD EPYC).", "ABINIT, r²SCAN single point with band energies (6 atoms, 320 k-points, bands at 672 k-points, spin-polarised): 15 min on 16 vCPUs (AMD EPYC).", "Together these used 107 vCPU-hours."]}}